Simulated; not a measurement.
{"property": "adsorption energy", "adsorbate": "PH3", "adsorbate_name": "phosphine", "adsorbate_formula": "H3P", "surface": "bare NiSi(010), in the setting Pnma, whose b is the shortest axis", "series": ["Adsorption of the hydrides of Si, P, S and Cl on bare NiSi(010), in the setting Pnma, whose b is the shortest axis, changing the element", "Adsorption of the hydrides of group 15 on bare NiSi(010), in the setting Pnma, whose b is the shortest axis, changing the element", "Adsorption of the compounds MH3 on bare NiSi(010), in the setting Pnma, whose b is the shortest axis, changing the central atom M", "Adsorption of PH3 on bare silicides and aluminides, changing the compound"], "definition": "The energy of the slab with one adsorbate, less those of the relaxed clean slab and the free adsorbate, so that a negative one means binding. It has no zero-point, thermal or spin–orbit term.", "method": "Plane-wave PAW DFT in our DFT code, with a dipole correction and Gaussian smearing of 0.2 eV, extrapolated to none. r²SCAN+rVV10 relaxed the slabs at a cutoff of 570 eV with a shifted 2×2 mesh, and their energies are single points with a shifted 3×3 mesh. rev-vdW-DF2, vdW-DF2 and RPBE each relaxed the lowest structure and its references again, with no search of its own (so a looser form may be lower in it) and with the slab scaled to its own lattice, at 510 eV (570 for vdW-DF2). VASP 6.6.1 repeated the main single points at 600 eV, from two starts of the spins and with a free moment. Its slabs had real-space projectors, and each of their starts began with a rough run in RPBE. The free adsorbate is in a box, at Γ with 0.01 eV of smearing. Our DFT code's cutoffs are the middle of a smooth edge, and its single points have its search for lower electronic states. The slab's runs have no spin.", "slab": "The slab was cut from the bulk crystal, with 5 atomic layers. The lowest 2 are held at the bulk's places. Its cell has 40 Ni and 40 Si, and one adsorbate on one side, which is 0.89 per nm².", "search": "The learned potential PET-MAD with D3 and another learned potential proposed poses from 208 starts and 48 further moves. DFT took a few steps in 13 trials, and went on to relax 6. The search was for the whole molecule, and didn't look for its reactions, whose products may lie much lower. Starts were put in contact, so a barrier may lie between the gas and a structure here.", "known_errors": "This sort of face wasn't checked against measurements. On others r²SCAN+rVV10 mostly bound small adsorbates too strongly, with mean errors of 23% for atoms, radicals and CO on bare metals, 31% for other molecules there and 41% on bare conducting compounds. Against the RPA on its own structures, on Cu, Ru, Mo and TiN, r²SCAN+rVV10 bound molecules more strongly by 0.42 eV on average (44%, in 38 cases), and atoms and radicals by 0.45 eV (12%, in 17). rev-vdW-DF2 did so by 21% and 13%. In 70 random cases, two searches that were at least as thorough as this one differed by over 0.05 eV in five (by up to 1.2 eV, or about 50%), and in a sixth only one of them found a minimum with the molecule whole. So a lower structure is missed in a few per cent or more. In 25 cases, 1.3 to 2 times the area moved the energy by 0.02 eV on average (1%), and 0.19 at most. On ten metallic faces two more held layers moved CO's and O's energies by 0.06 eV on average (2%), and by 0.13 at most.", "notes": ["This five-layer slab takes a (1×2) distortion of up to 0.5 Å, which is calculated and not a measured one, and an adsorbate can change it.", "The energies here count from a higher, metastable form."], "adsorption_energy_eV": {"r²SCAN+rVV10": -1.28, "rev-vdW-DF2": -1.05, "vdW-DF2": -0.61, "RPBE": -0.67, "r²SCAN+rVV10 in VASP": -1.29}, "agreement": "The 4 functionals agree on the sign. They span 0.67 eV, or 52% of r²SCAN+rVV10's value.", "lower_product_from_another_start": {"about": "So in r²SCAN+rVV10 the whole adsorbate is at best metastable. The barrier to this wasn't calculated and may be high, and other products may lie lower.", "binding": "It is split into PH2 (bonded to the surface's Si) and H (bonded to the surface's Si). Within the adsorbate 1 P–H bond opened.", "energy_from_the_same_zero_eV": {"r²SCAN+rVV10": -1.98, "rev-vdW-DF2": -1.67, "vdW-DF2": -1.07, "RPBE": -1.14}}, "log10_of_the_desorption_rate_per_s": {"about": "Only an estimate, which takes the binding energy for the barrier. Its prefactor of 1e15 per second is assumed, and could be off by two or three powers of ten. Each 0.1 eV of error in the energy is about another, and r²SCAN+rVV10 mostly binds too strongly, so the true rate is probably higher, and may lie outside the range. A reaction may come first.", "150 °C": {"r²SCAN+rVV10": 0, "range_over_the_functionals": [0, 8]}, "300 °C": {"r²SCAN+rVV10": 4, "range_over_the_functionals": [4, 10]}}, "in_r²SCAN+rVV10": {"geometry": {"about": "A bond here is a distance within 0.4 Å of the sum of two covalent radii, or 0.3 Å with H.", "binding": "Its P is bonded to 1 Ni of the surface.", "bonds_to_the_surface": {"adsorbate P (which had bonds to 3 H) to surface Ni": {"ang": [2.18], "bond_index_ICOBI": [0.4]}}, "height_of_its_lowest_P_over_the_outermost_Ni_and_Si_ang": 2.28, "its_most_changed_bonds_free_and_adsorbed_ang": {"P–H": [[1.419, 1.412], [1.419, 1.415], [1.419, 1.416]]}, "angles_free_and_adsorbed_deg": {"at its bonded P": [[92.8, 92.8, 92.8], [97.5, 97.9, 98.0]]}, "largest_move_in_the_slab_but_for_H_ang": {"Ni": 0.25}, "shortest_distance_to_its_periodic_images_ang": 8.38}, "parts_of_the_energy_eV": {"straining_the_slab": 0.13, "straining_the_adsorbate": 0.04, "joining_the_two_in_those_shapes": -1.45}, "rVV10's_term_within_the_whole_eV": -0.2, "bader_charges_e": {"net_on_the_adsorbate's_atoms": 0.11, "at_its_closest_bonds_before_and_after": {"adsorbate P (which had bonds to 3 H)": [1.52, 1.66], "surface Ni": [-0.53, -0.37]}}, "dipole_of_the_free_adsorbate_debye": 0.64, "work_function_clean_and_covered_eV": [4.81, 4.26], "d_band_centre_of_the_clean_site_from_the_fermi_level_eV": {"Ni": -1.97}, "vibrations": {"about": "Harmonic and unscaled. The slab is fixed but for atoms bonded to the adsorbate (unless 6.5 or more times as heavy as their partner), so some modes are partly the slab's. The zero-point change is with all of it fixed. The adsorbed list has only modes with over 12% of their kinetic energy on the adsorbate. Modes against the surface are rough, and those under 100 cm⁻¹ aren't listed.", "free_per_cm": [2404, 2403, 2392, 1132, 1132, 1000], "adsorbed_per_cm": [2422, 2391, 2386, 1113, 1091, 994, 501, 470, 330, 171, 154, 147], "change_of_zero_point_energy_on_adsorption_eV": 0.09}, "other_relaxed_structures": [{"binding": "Its P is bonded to 2 Ni of the surface; 1 of its H is bonded to 1 Ni of the surface.", "closest_bonds": ["adsorbate P (which had bonds to 3 H) to surface Ni, 2.18 Å", "adsorbate P (which had bonds to 3 H) to surface Ni, 2.38 Å"], "energy_from_the_same_zero_eV": -0.93}], "structure": {"about": "In Å, from the slab's nearest atom, with z along the outward normal.", "cell_ang": [[10.179, 0.0, 0.0], [0.0, 11.095, 0.0], [0.0, 0.0, 24.0]], "adsorbate": ["P -0.57 0.57 2.03", "H -1.45 -0.23 2.78", "H 0.42 0.76 3.03", "H -1.25 1.81 2.18"], "nearest_atoms_of_the_slab": ["Ni 0.00 0.00 0.00", "Si -3.39 1.49 -0.26", "Ni -2.50 -0.69 -0.33", "Si 1.69 1.46 -0.29", "Si -0.83 4.23 -0.19", "Si -0.73 -2.23 -0.29", "Si -1.42 0.89 -1.65", "Ni 0.11 2.58 -1.63", "Ni 2.59 -0.67 -0.34", "Ni -2.42 3.14 -1.61"]}}, "as_the_other_functionals_relaxed_it": {"rev-vdW-DF2": {"lattice_longer_by_percent": 0.9, "bond_from_its_P_to_Ni_ang": 2.21, "clean_slab's_largest_move_from_r²SCAN+rVV10's_scaled_one_ang": 0.5}, "vdW-DF2": {"lattice_longer_by_percent": 4.0, "bond_from_its_P_to_Ni_ang": 2.29, "clean_slab's_largest_move_from_r²SCAN+rVV10's_scaled_one_ang": 0.5}, "RPBE": {"lattice_longer_by_percent": 1.8, "bond_from_its_P_to_Ni_ang": 2.23}}, "orbital_levels_from_the_vacuum_eV": {"about": "An empty level within 1.2 eV of the vacuum is left out.", "r²SCAN+rVV10": {"free_adsorbate": {"highest_filled": -6.95}}}, "runs_below": "They are those on the slab with its adsorbate, and any that ran out of memory. The references' had like inputs, and are left out with their warnings. The first steps were stopped after six on purpose, which our DFT code can call a failure.", "run_times": ["relaxations with a learned potential, and not DFT (84 atoms): 33 s on one shared H100.", "search for poses with the learned potential PET-MAD-S 1.6.0 and D3 (84 atoms): 568 s on 16 vCPUs (Intel Xeon).", "r²SCAN+rVV10 first steps from several poses in our DFT code, 4 runs (84 atoms): 444 to 543 s each on 8 vCPUs (AMD EPYC, Intel Xeon).", "r²SCAN+rVV10 relaxation in our DFT code, 2 runs (84 atoms): 128 to 178 s each on 8 vCPUs (AMD EPYC).", "r²SCAN+rVV10 forces at displaced structures, for vibrations, in our DFT code (84 atoms): 1,239 s on 8 vCPUs (AMD EPYC).", "r²SCAN+rVV10 single point in our DFT code, 3 runs (84 atoms): 223 to 457 s each on 8 vCPUs (AMD EPYC, Intel Xeon).", "rev-vdW-DF2 relaxation in our DFT code, 2 runs (84 atoms): 170 to 284 s each on 8 vCPUs (AMD EPYC).", "rev-vdW-DF2 single point in our DFT code, 2 runs (84 atoms): 58 to 298 s each on 8 vCPUs (AMD EPYC, Intel Xeon).", "vdW-DF2 relaxation in our DFT code, 2 runs (84 atoms): 384 to 454 s each on 8 vCPUs (Intel Xeon).", "vdW-DF2 single point in our DFT code, 2 runs (84 atoms): 74 to 77 s each on 8 vCPUs (AMD EPYC).", "RPBE relaxation in our DFT code, 2 runs (84 atoms): 155 to 210 s each on 8 vCPUs (AMD EPYC).", "RPBE single point in our DFT code, 2 runs (84 atoms): 74 to 250 s each on 8 vCPUs (AMD EPYC, Intel Xeon)."]}